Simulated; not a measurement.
{"formula": "ZnAl1.5Ga0.5O4", "space_group": "Fd-3m", "property": "random alloy", "of": {"alloy": "Zn(Al1-xGax)2O4", "x": 0.25}, "method": {"name": "r²SCAN on a special quasirandom cell of 112 atoms, at 0 K and without the entropy of mixing; the gap is HSE06's without spin–orbit coupling, self-consistent on one k-point, plus what a dense mesh adds in the end members, and with degenerate band edges averaged", "program": "The DFT code, and icet 4.0 for the arrangement", "known_error": "In our tests on crystals other than halides to which it gave 4 to 6 eV, HSE06 missed 14 measured band gaps by 0.4 eV on average, nearly always too narrow, and 28 edges of absorption by as much, either way; in 15 alloys, mostly of tetrahedral semiconductors, its bowing was 0.2 eV off on average."}, "notes": ["The distances are means over each shared site's 6 nearest atoms.", "The formation energy is relative to hcp Zn, fcc Al, α-Ga and O₂ molecules.", "Our list of phases has no other structure of this formula, so none was compared."], "caution": "Some of these results are doubtful; see the notes after them.", "values": {"band_gap_eV": 5.56, "band_gap_with_spin_orbit_eV": 5.56, "gap_type": null, "valence_top_at": "Γ", "conduction_bottom_at": "Γ", "bowing_at_this_x_eV": 0.48, "end_members_gaps_in_this_structure_eV": {"ZnAl2O4": 5.99, "ZnGa2O4": 4.4}, "mixing_energy_meV_per_atom": 4.5, "interaction_parameter_eV_per_shared_site": 0.084, "formation_energy_eV_per_atom": -2.671, "density_g_per_cm3": 5.04, "volume_Å3_per_atom": 9.64, "volume_above_vegards_law_percent": 0.0, "mean_nearest_neighbour_distances_Å": {"Al–O": 1.92, "Ga–O": 1.98}}, "structure": {"origin_choice": 2, "cell": {"a": 8.143}, "sites": [["Zn", "8a", 0.125, 0.125, 0.125], [{"Al": 0.75, "Ga": 0.25}, "16d", 0.5, 0.5, 0.5], ["O", "32e", 0.2635, 0.2635, 0.2635]], "relaxed_in": "r²SCAN", "starting_structure": "one between the relaxed ZnAl2O4 and ZnGa2O4, both begun in the structure of ZnAl2O4, which is a measured one from the Crystallography Open Database"}, "ground_state": {"method": "r²SCAN", "program": "dft", "energy_above_hull_meV_per_atom": 5}, "notes_on_the_results": {"notes": ["The direct and indirect gaps are too close to tell which is the smaller.", "The bowing is of the gap at Γ, which is 5.99 eV in ZnAl2O4 and 4.61 in ZnGa2O4.", "The structure is the supercell's average, in ZnAl2O4's symmetry, and the atoms lie up to 0.08 Å from its sites. A learned potential took the relaxation's first steps, and DFT finished it."]}, "run_times": {"this_property": ["r²SCAN single point, 6 runs (14 atoms): from 4 s (4×4×4 k-mesh, spin-polarised) to 17 s (4×4×4 k-mesh) on 4 vCPUs, summing to 50 s.", "r²SCAN relaxation, 2 runs (14 atoms, 4×4×4 k-mesh): 7 s (4 steps) and 11 s (5 steps) on 4 vCPUs.", "r²SCAN relaxation (112 atoms, 2×2×2 k-mesh, 4 steps): 40 s on 16 vCPUs (AMD EPYC).", "r²SCAN single point with band energies, 6 runs (14 atoms): from 4 s (4×4×4 k-mesh, bands at 32 k-points) to 10 s (4×4×4 k-mesh, bands at 2 k-points) on 4 vCPUs, summing to 37 s.", "r²SCAN single point with band energies (112 atoms, 1 k-point, bands at 13 k-points): 52 s on 16 vCPUs (AMD EPYC).", "The learned potential PET-MAD, first guess at the structure, which DFT may not use (14 atoms): 24 s on 4 vCPUs (AMD EPYC).", "The learned potential PET-MAD, relaxations of the shaken end members, with the choice of their supercell (112 atoms): 85 s on 4 vCPUs (AMD EPYC).", "HSE06 single point with band energies, 4 runs (14 atoms, bands at 2 k-points): from 12 s (4×4×4 k-mesh) to 21 s (2×2×2 k-mesh) on 16 vCPUs (AMD EPYC), summing to 68 s.", "icet and the learned potential PET-MAD, search for a special quasirandom structure, and its relaxation to start DFT from (112 atoms): 70 s on 4 vCPUs (AMD EPYC).", "r²SCAN+SOC single point with band energies, 2 runs (14 atoms, 2×2×2 k-mesh, bands at 2 k-points): 10 to 27 s each on 4 vCPUs (AMD EPYC).", "HSE06 single point with unfolded bands (112 atoms, 1 k-point, bands at 2 k-points): 9.6 min on 16 vCPUs (AMD EPYC).", "Together these used 3.6 vCPU-hours.", "Its runs, timed or not, include those on its pure end members."]}}